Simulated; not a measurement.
{"formula": "SrCaGa2N2", "space_group": "P4mm", "property": "surface energy and work function", "of": {"face": "(1 0 0)", "termination": "half a plane of CaGaN, with SrGaN at 1.85 Å beneath it as cut"}, "method": {"name": "r²SCAN on a slab", "program": "dft", "known_error": "In our r²SCAN tests, work functions were 0.2 eV too low on average and up to 0.7 (37 faces of 16 crystals), and five elements' mean surface energies within 21% of measurement; compounds' are untested."}, "notes": ["The surface stress is rough: in our test on one face of a metal, it went from 0.8 to 1.9 N/m with the mesh and the thickness.", "The cut leaves half of one plane on each side, and a face that ends in a whole plane can have very different values.", "The cut breaks 7.1 Ca–N (2.62 Å), 7.1 Sr–Ga (3.31 Å) and 7.1 Sr–N (2.62 Å) bonds per nm², for the two new faces together.", "The slab is bare and stoichiometric. A learned potential (PET-OMat) chose its cut and starting positions, from which r²SCAN relaxed it. A reconstruction may have been missed, and no other thickness was tried."], "structure": {"cell": {"a": 3.691, "c": 7.627}, "sites": [["Sr", "1a", 0, 0, 0], ["Ca", "1b", 0.5, 0.5, 0.3066], ["Ga", "1a", 0, 0, 0.5709], ["Ga", "1b", 0.5, 0.5, 0.7326], ["N", "1a", 0, 0, 0.3299], ["N", "1b", 0.5, 0.5, 0.9745]], "relaxed_in": "r²SCAN", "starting_structure": "a calculated one from the Open Quantum Materials Database", "slab": {"atoms": 48, "thickness_A": 14.8, "surface_cell": {"a": 7.38, "b": 7.63, "gamma": 90.0}}}, "values": {"surface_energy_J_per_m2": 0.87, "work_function_eV": 3.58, "tensile_surface_stress_averaged_over_directions_N_per_m": 0.3, "outer_atoms_move_out_from_slab_middle_A": {"Ca": -0.3, "Ga": 0.27, "N": -0.09}}, "ground_state": {"method": "r²SCAN", "program": "dft", "energy_above_hull_meV_per_atom": 50, "magnetic_order": "none"}, "notes_on_the_results": {"notes": ["Another cut of this face gives 0.8 J/m²."]}, "run_times": {"this_property": ["The learned potential PET-OMat, first guess at the structure, which DFT may not use (6 atoms): 10 s on 4 vCPUs (AMD EPYC).", "The learned potential PET-OMat, screening and relaxations of candidate slabs, 3 runs (at most 112 atoms): from 48 s (1 face) to 4.3 min (14 faces) on 16 vCPUs (AMD EPYC), summing to 6.8 min.", "r²SCAN relaxation in a fixed cell, 4 runs (cell with vacuum): from 17 s (12 atoms, 100 k-points, 5 steps) to 83 s (48 atoms, 25 k-points, 6 steps) on 16 vCPUs, summing to 3.1 min.", "r²SCAN single point, 4 runs: from 16 s (12 atoms, 1,152 k-points) to 93 s (48 atoms, 64 k-points, cell with vacuum) on 16 vCPUs (AMD EPYC), summing to 3.7 min.", "r²SCAN single point, 3 runs: from 33 s (6 atoms, 2,025 k-points) to 2.1 min (6 atoms, 2,200 k-points) on 4 vCPUs (Intel Xeon), summing to 3.5 min.", "Together these used 3.9 vCPU-hours.", "These runs were for 4 cuts of its faces together."]}}